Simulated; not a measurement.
{"formula": "V2O3(SeO4)2", "space_group": "C2/c", "property": "point defect", "of": {"defect": "O vacancy", "site": ["O", "8f", 0.1514, 0.1157, 0.9113]}, "method": {"name": "DD-RSH-CAM supercell at one k-point, with the atoms held where r²SCAN left them after a search in PBEsol, and corrected for its size", "program": "VASP 6.6.1, with our DFT code for the band gap and the permittivities, and pydefect 0.10.1 for the correction", "known_error": "Seven anion vacancies' levels were 0.2 eV from measured ones on average."}, "notes": ["Only the nearest neighbours are listed, so longer bonds may be left out.", "The remaining notes are on the crystal's structure and ground state.", "In our tests on thirteen oxides of pentavalent V, the gap in r²SCAN was from 13% narrower than the measured one to 30% wider, and more often wider."], "caution": "Some of these results are doubtful; see the notes after them.", "values": {"host_band_gap_eV": 5.45, "stable_charges": null, "transition_levels": [{"charges": "+2/0", "above_valence_band_eV": 3.0, "below_conduction_band_eV": 2.45}, {"charges": "0/-2", "above_valence_band_eV": null, "below_conduction_band_eV": null}]}, "structure": {"cell": {"a": 15.398, "b": 5.567, "c": 9.815, "beta": 111.54}, "sites": [["V", "8f", 0.1214, 0.0863, 0.2933], ["Se", "8f", 0.1467, 0.3647, 0.5995], ["O", "4e", 0, 0.1123, 0.25], ["O", "8f", 0.0909, 0.4059, 0.1254], ["O", "8f", 0.0956, 0.1095, 0.6181], ["O", "8f", 0.1474, 0.3634, 0.4306], ["O", "8f", 0.1514, 0.1157, 0.9113], ["O", "8f", 0.2445, 0.151, 0.2805]], "relaxed_in": "r²SCAN", "starting_structure": "a calculated one from the Materials Project"}, "ground_state": {"method": "r²SCAN", "program": "our DFT code", "energy_above_hull_meV_per_atom": 28, "magnetic_order": "none"}, "notes_on_the_results": {"notes": ["Charges from +2 to −2 were calculated, in a supercell of 90 atoms whose images lie 9.8 Å apart. There, at one mean-value k-point, away from Γ, VASP relaxed eleven defect structures with PBEsol, and then, with r²SCAN, the best at each charge that the defect held. A relaxation stops, often at its first step in the second functional, once it is predicted to gain under 4 meV more in the first or 8 meV in the second, and that gain is counted. One that runs out of steps may have up to 50 meV left. The size correction (after Kumagai and Oba) uses a static permittivity of 7.6 to 17.9 by axis. Of three sites it is on the one that is lowest at a charge of +2, by 0.03 and 0.41 eV in PBEsol. Its other charges were started only there, and on another site its levels may differ. Of the six sites that O has, only three were calculated.", "VASP then ran DD-RSH-CAM on five of the defect's structures and on the perfect cell, with the atoms held. Those are the states that were stable in r²SCAN or might become so, and the hybrid hasn't tested any other charge. The valence-band top is the perfect cell's highest level, moved by r²SCAN's step from its k-point to the true top, and the gap of 5.4 eV is DD-RSH-CAM's by our DFT code. DD-RSH-CAM's share of exact exchange falls from 100% at short range to 24% at long range, which is the inverse of the crystal's electronic permittivity, and is half way between at 0.4 Å. Where a band edge is made of d levels whose shell isn't full, DD-RSH-CAM's gap can be far too wide: by 1 to 3 eV in the monoxides from MnO to NiO (Liu et al., 2020, J. Phys.: Condens. Matter 32, 015502). In our tests it is 0.7 eV too wide in TiO₂, whose shell is empty, and in LiCoO₂, whose cobalt has no moment, it is 6.5 eV where HSE06 gives 4.2.", "The study in r²SCAN has these doubts. At a charge of −2, but for the move of the conduction-band bottom to HSE06's, electrons are bound hardly more deeply than in the perfect crystal, if at all, and may lie on the host. So that charge isn't counted. Whether a charge more negative than 0 is stable isn't known, since that turns on an energy that this method can't give. The hybrid ran only on its structures, so a level beside a charge of −2 isn't settled here either.", "As the Fermi level rises through the gap, the defect's charge seems to go from +2 to 0, then −2. (+2/0) lies 3.00 eV above the valence-band top and 2.45 eV below the conduction-band bottom. It takes more than one electron at once (negative U), and there the charge +1 lies 0.66 eV higher. (0/−2) isn't settled, and came out 4.30 eV above the valence-band top and 1.15 eV below the conduction-band bottom. It takes more than one electron at once (negative U), and there the charge −1 lies 0.99 eV higher.", "Counting from the valence-band top, the study from r²SCAN's energies, in HSE06's gap of 3.7 eV, has (+2/0) at 2.00 eV; (0/−2) at 2.94 eV. That puts (+2/0) 1.74 eV and (0/−2) 0.80 eV below HSE06's conduction-band bottom. Not all of that study's levels are settled.", "At a charge of +2, its nearest V (at first 1.56 Å away) moves about 0.6 Å outwards. At a charge of 0, its nearest V (at first 1.56 Å away) moves about 0.45 Å outwards. At a charge of −2, one O atom nearby moves 1.2 Å, and then has 1 V at 1.65 Å, while 2 other O atoms move 0.6 to 1.0 Å.", "At a charge of −2, DD-RSH-CAM leaves a force of 4.6 eV/Å, net of any in the perfect cell, on an atom, so that state might gain up to some tenths of an eV by relaxing."]}, "run_times": {"this_property": ["Our DFT code, r²SCAN DFPT permittivity and Born charges with their ground state (30 atoms, 36 k-points, further k-points of its own for the field's response): 69 s on 4 vCPUs (Intel Xeon 6975P-C).", "Our DFT code, RPA@r²SCAN dielectric matrix at one q-point with its ground state (30 atoms, 3 k-points, 1,632 empty bands, 150 eV screening cutoff): 61 s on 16 vCPUs (AMD EPYC).", "Our DFT code, DD-RSH-CAM single point (30 atoms, 30 k-points): 3.5 min on 16 vCPUs (AMD EPYC).", "Our DFT code, DD-RSH-CAM's screened stand-in single point with band energies (30 atoms, 30 k-points, bands at 2 k-points): 4.2 min on 16 vCPUs (AMD EPYC).", "Our DFT code, r²SCAN single point (30 atoms, 30 k-points): 16 s on 4 vCPUs (Intel Xeon Platinum 8488C).", "Our DFT code, HSE06 single point with band energies (30 atoms, 30 k-points, bands at 2 k-points): 4.3 min on 16 vCPUs (AMD EPYC).", "Our DFT code, r²SCAN single point with band energies (30 atoms, 60 k-points, bands at 4 k-points): 10 s on 16 vCPUs (AMD EPYC).", "Our DFT code, r²SCAN DFPT Γ-point phonons, permittivity and Born charges with their ground state (30 atoms, 36 k-points, further k-points of its own for the field's response): 6 s on one H100 GPU.", "pydefect, finite-size charge corrections, 18 runs: 2 to 3 s each on 4 vCPUs, summing to 44 s.", "Its runs, timed or not, include those on the perfect crystal, and the semilocal search for the defect's structures."]}}